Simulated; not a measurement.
{"formula": "SrW2O6", "space_group": "C2/m", "property": "quasiparticle band gap", "method": {"name": "G₀W₀ from r²SCAN, without phonons or spin–orbit coupling", "program": "VASP 6.6.1", "known_error": "We have no test on such magnets, and in our tests on 16 magnetic insulators of 3d metals, G₀W₀ from r²SCAN missed the measured gap, mostly an optical one, by 0.35 eV on average and by 1.1 at worst, and was usually too narrow."}, "notes": ["The d orbitals of W are filled as in the ground state, but neither r²SCAN nor G₀W₀ has a U.", "The least direct gap is taken within one spin.", "Spin–orbit coupling on W could move the gap by tenths of an eV or more, either way.", "VASP gives the quasiparticle levels, in the ground state's magnetic order, and our own scripts extrapolate them in k-points and basis and interpolate them between k-points.", "Coordinates of k are in the reciprocal axes of the conventional cell.", "The remaining notes are on the crystal's structure and ground state.", "The gap in r²SCAN+U may be too narrow, but a U on Mo or W can also open a gap in a crystal that is really a metal.", "The magnetic orders were compared without spin–orbit coupling, which is strong on W, and can change which is lowest.", "r²SCAN+U can choose the wrong magnetic order, or give one to a crystal that really has none.", "A U can give moments to a compound with one d electron that really has none, as it does the metal SrVO₃, and VO₂, whose ions really pair."], "caution": "Some of these results are doubtful; see the notes after them.", "values": {"band_gap_eV": 1.69, "gap_type": "indirect, but nearly direct", "valence_top_at": "near k = (0, 0.25, 0.5)", "conduction_bottom_at": "zone-boundary point k = (0.5, 0.5, 0)", "least_direct_gap_eV": 1.74, "least_direct_gap_at": "zone-boundary point k = (0.5, 0.5, 0)", "numerical_error_eV": 0.07, "band_gap_with_spin_orbit_eV": null, "band_gap_in_r²SCAN_eV": 0.71, "distance_between_the_two_spins'_valence_tops_eV": 3.61, "distance_between_the_two_spins'_conduction_bottoms_eV": 0.16, "quasiparticle_weight_at_valence_top": 0.72, "quasiparticle_weight_at_conduction_bottom": 0.73}, "structure": {"cell": {"a": 5.118, "b": 9.613, "c": 5.268, "beta": 92.09}, "sites": [["Sr", "2a", 0, 0, 0], ["W", "4h", 0, 0.3416, 0.5], ["O", "4i", 0.3828, 0, 0.7075], ["O", "8j", 0.191, 0.1863, 0.2993]], "relaxed_in": "r²SCAN+U (U = 3 eV on W)", "starting_structure": "a calculated one from the Alexandria database"}, "ground_state": {"method": "r²SCAN+U", "program": "our DFT code", "energy_above_hull_meV_per_atom": 80, "band_gap_eV": 1.92, "band_gap_with_spin_orbit_eV": 1.91, "magnetic_order": "ferromagnetic", "kind_of_order_is_decided_in_this_method": false}, "notes_on_the_results": {"notes": ["Both edges belong to the majority spin.", "Other k-points, in another valley or along a flat band, lie so near an edge in energy that whether the gap is direct is too close to tell.", "The valence top of the majority spin lies 3.61 eV above the other spin's, and the conduction bottom of the majority spin lies 0.16 eV below the other spin's. The two bottoms lie 0.64 eV apart in r²SCAN+U and 0.37 eV apart in r²SCAN.", "By their charge within the atoms' spheres, at the nearest k-points that were calculated, the states at the top are 60% W d and 18% O p, and those at the bottom 60% W d and 18% O p. Those at the other spin's bottom are 61% W d and 12% O p. In these runs r²SCAN's own gap is 0.71 eV. The electrons' permittivity ε∞, in the RPA on r²SCAN's orbitals, is 4.7 on the finest mesh. The quasiparticles' weights Z are 0.72 at the top and 0.73 at the bottom.", "Convergence: meshes of 8, 12 and 27 k-points, with the screening and the empty bands cut off at 100 eV, put the two edge states 1.68 eV apart. Extrapolating the mesh changes that by +0.01 eV, and extrapolating the basis by −0.01 eV. These steps are numerical, and only their sum is G₀W₀'s gap. The basis's effect was found on a coarse mesh, with cutoffs of up to 400 eV, and carried to these states by a fit on their orbitals. The gap's numerical error is about ±0.07 eV, mostly from the k-mesh. The error of the conduction bottoms' distance is about ±0.06 eV.", "With spin–orbit coupling and the spins along c, the gap is 1.68 eV and the two spins' conduction bottoms lie 0.09 eV apart. The shifts are those of like states in self-consistent r²SCAN+U, at the edges' k-points and others near them in energy. That run has a U of 4 eV, starts from the collinear filling of the d orbitals, and tries no other. These values with the coupling are unsure, since on W the coupling may be strong enough to reorder a shell or to bring another level to the gap, which such shifts would miss.", "The remaining notes are on the crystal's structure and ground state.", "Started from a learned potential's guess instead, DFT relaxes the crystal into another form, with space group C2/m and 14.03 Å³ per atom, which is 4 meV per atom lower.", "The magnetic order is undecided, since the lowest states are too close to rank with confidence.", "The gap depends on the order: in r²SCAN+U and on the same k-points, another state, with opposed spins and no net moment, has a gap that is 0.14 eV wider.", "A U works against bonds between atoms of Mo or W, and favours moments in their place. In this crystal, atoms of Mo or W have moments, and their polyhedra share edges or faces. Not all such neighbours really bond. But if these do, their moments, their couplings and the gap may be false, and a form with shorter bonds may be more stable. An oxide may also seem much more stable than it is: of 36 with such moments, the U lowered the energy above the hull in 28, and by over 100 meV per atom in 11."]}, "run_times": {"this_property": ["Our DFT code, r²SCAN+U single point with band energies (9 atoms, 288 k-points, bands at 11 k-points, spin-polarised): 11 s on 16 vCPUs (AMD EPYC)."]}}